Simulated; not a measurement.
{"formula": "ErAgSi", "space_group": "P-62m", "property": "Seebeck coefficient against doping and temperature", "of": {"carriers": "electrons"}, "method": {"name": "Boltzmann equation at a constant relaxation time, on HSE06's bands without spin–orbit coupling, as our own script fitted them to its levels and r²SCAN's", "program": "Our DFT code and BoltzTraP2 26.3.1", "known_error": "In our tests on five undoped semimetals at 300 K, it had the wrong sign in two, and missed the measured coefficients by 8 to 79 μV/K, while it gave another, Fe₂VAl, a false gap of about 1 eV. In later tests with our DFT code on ScAs and WSi₂, whose bands overlap by over 1 eV, it had the right signs, and missed their small coefficients by up to 7 μV/K. Our only test on a doped crystal whose bands overlap by over 0.1 eV in r²SCAN was Cu₃SbSe₄, which is really a semiconductor, and there it missed measured coefficients by up to 370 μV/K. Those tests were with spin–orbit coupling."}, "notes": ["BoltzTraP2 interpolated the bands from 505 k-points that symmetry leaves distinct, and misses further points near the edges by about 3 meV.", "Each mass is that of one parabolic band with as many electrons and the same conductivity or Seebeck coefficient. Those are of the electrons alone, and count the undoped crystal's own among them.", "The values without an axis are for grains of all orientations side by side.", "While one sign of carrier conducts, the coefficient depends on how the relaxation time changes with energy, and not on its length. The second set of values has scattering in proportion to the density of states, which in doped crystals missed measurements by more, nearly always falling short, and sometimes had the wrong sign. Among undoped semimetals it had the measured sign in CoSi, NbP, NbAs, TaAs and ScAs, but on r²SCAN's bands not in Fe₂VAl.", "Doping only moves the Fermi level in the static crystal's bands, which is crude at 10²¹ per cm³. Phonon drag and polarons are left out, and whether the crystal can be so doped or so heated isn't calculated.", "The remaining notes are on the crystal's structure and ground state.", "Er is calculated as trivalent, with its 4f electrons held in the core, so their moment and levels are left out. Its PAW file is pslibrary's, regenerated with an added f projector that was set by agreement with VASP."], "caution": "Some of these results are doubtful; see the notes after them.", "values": {"net_doping_per_cm3": [1e+18, 1e+19, 1e+20, 1e+21], "seebeck_coefficient_microvolt_per_K": {"300 K": [-18, -18, -19, -13], "600 K": [-19, -20, -24, -29], "900 K": [-13, -14, -20, -38]}, "seebeck_coefficient_with_scattering_by_density_of_states_microvolt_per_K": {"300 K": [-26, -26, -28, -3], "600 K": [-33, -34, -37, -16], "900 K": [-30, -30, -33, -24]}, "seebeck_coefficient_by_axis_microvolt_per_K": {"a": {"300 K": [-5, -5, -8, -12], "600 K": [-1, -2, -9, -31], "900 K": [8, 7, -1, -41]}, "c": {"300 K": [-26, -26, -26, -14], "600 K": [-30, -31, -33, -27], "900 K": [-27, -27, -31, -36]}}, "conductivity_over_relaxation_time_1e18_per_ohm_m_s": {"300 K": [41, 41, 43, 70], "600 K": [44, 44, 45, 69], "900 K": [49, 49, 50, 69]}, "conductivity_over_relaxation_time_by_axis_1e18_per_ohm_m_s": {"a": {"300 K": [23, 23, 23, 38], "600 K": [25, 25, 25, 37], "900 K": [29, 29, 29, 38]}, "c": {"300 K": [76, 77, 82, 130], "600 K": [82, 82, 86, 130], "900 K": [90, 90, 93, 130]}}, "undoped_seebeck_coefficient_microvolt_per_K": {"300 K": -18, "600 K": -19, "900 K": -13}, "undoped_seebeck_coefficient_with_scattering_by_density_of_states_microvolt_per_K": {"300 K": -26, "600 K": -33, "900 K": -30}, "undoped_seebeck_coefficient_by_axis_microvolt_per_K": {"a": {"300 K": -5, "600 K": -1, "900 K": 8}, "c": {"300 K": -26, "600 K": -30, "900 K": -27}}, "undoped_conductivity_over_relaxation_time_1e18_per_ohm_m_s": {"300 K": 41, "600 K": 44, "900 K": 49}, "undoped_conductivity_over_relaxation_time_by_axis_1e18_per_ohm_m_s": {"a": {"300 K": 23, "600 K": 25, "900 K": 29}, "c": {"300 K": 76, "600 K": 82, "900 K": 90}}, "undoped_carriers_of_each_sign_per_cm3": {"300 K": 2.2e+20, "600 K": 2.7e+20, "900 K": 3.4e+20}, "fermi_level_above_the_conduction_band_bottom_eV": {"300 K": [0.13, 0.13, 0.15, 0.34], "600 K": [0.13, 0.14, 0.15, 0.34], "900 K": [0.14, 0.14, 0.16, 0.34]}, "conductivity_mass_in_electron_masses": {"300 K": [0.24, 0.24, 0.26, 0.4], "600 K": [0.28, 0.28, 0.29, 0.42], "900 K": [0.32, 0.32, 0.33, 0.45]}, "seebeck_mass_in_electron_masses": {"300 K": [0.78, 0.78, 0.77, 0.48], "600 K": [0.77, 0.77, 0.76, 0.59], "900 K": [0.74, 0.74, 0.73, 0.63]}, "highest_power_factor_over_relaxation_time_1e10_W_per_m_K2_s": {"300 K": 2.3, "600 K": 6.2, "900 K": 9.9}, "doping_at_that_power_factor_per_cm3": {"300 K": 7e+20, "600 K": 7e+20, "900 K": 1e+21}, "seebeck_coefficient_at_that_power_factor_microvolt_per_K": {"300 K": -20, "600 K": -32, "900 K": -38}, "overlap_of_these_bands_eV": 0.29}, "structure": {"cell": {"a": 6.975, "c": 4.144}, "sites": [["Er", "3f", 0.4179, 0, 0], ["Ag", "3g", 0.7489, 0, 0.5], ["Si", "1a", 0, 0, 0], ["Si", "2d", "1/3", "2/3", 0.5]], "relaxed_in": "r²SCAN", "starting_structure": "a calculated one from the Materials Project"}, "ground_state": {"method": "r²SCAN", "program": "our DFT code", "energy_above_hull_meV_per_atom": 0, "magnetic_order_without_4f_moments": "none"}, "notes_on_the_results": {"notes": ["The bands are r²SCAN's, corrected by a fit to HSE06's own levels at 77 k-points. Near the edges the fit misses a point that is left out of it by about 8 meV, on average.", "The bands have an overlap of 0.29 eV, against an overlap of 0.31 eV in r²SCAN. A narrow gap or an overlap can change much with the method, and these results with it. The 4f electrons of Er are held in the core. That leaves out their moments, which would scatter the carriers, and their levels, which may lie in the gap and trap them.", "Within 0.3 eV of their bottom, the conduction bands have minima at a point near k = (0.2, 0.18, 0) (6 valleys). Here k is in the reciprocal axes of the conventional cell. Valleys with a barrier of under 15 meV between them count as one.", "These bands leave out spin–orbit coupling, which our DFT code can't give with the PAW files that we made to hold 4f in the core. It would change the coefficient wherever it splits or moves a band's edge. In VASP's r²SCAN, the bands have an overlap of 0.32 eV with it, and an overlap of 0.31 eV without.", "If the real crystal has a gap, even HSE06 may leave it too narrow or closed, since the structure was relaxed without one, which can move the bonds that set it.", "The undoped crystal's own electrons and holes change the coefficient by 10 μV/K or more up to 10²⁰ per cm³ at 300 K, up to 10²⁰ at 600 K and up to 10²¹ at 900 K, and the second set's often at heavier doping and lower temperature too. Those values hang on the overlap, and on giving electrons and holes the same relaxation time.", "The undoped values hang on the overlap, and the coefficient above all on the assumption that electrons and holes have the same relaxation time.", "The highest power factor is sought among the dopings of 10¹⁷ to 10²¹ per cm³ that give the coefficient the carriers' own sign, and leave the Fermi level within 0.5 eV of the overlap. At 900 K it is still rising at one of those limits. At 300, 600 and 900 K its coefficient is under 100 μV/K in size, so the carriers' own conduction of heat would leave a poor thermoelectric.", "The remaining notes are on the crystal's structure and ground state.", "Learned potentials relaxed some other structures of this formula and put them higher, and DFT didn't calculate them, so one may still be lower."]}, "run_times": {"this_property": ["Our DFT code, r²SCAN single point with band energies, 5 runs (9 atoms, 360 k-points): from 18 s (bands at 9 k-points) to 36 s (bands at 41 k-points) on 4 vCPUs (Intel Xeon), summing to 2.3 min.", "Our DFT code, r²SCAN single point with band energies, 3 runs (9 atoms, 360 k-points): from 13 s to 26 s (both of those: bands at 129 k-points) on 16 vCPUs (Intel Xeon), summing to 55 s.", "Gaussian-process model of a hybrid's correction to the bands, 4 runs: 2 to 3 s each on 4 vCPUs (Intel Xeon), summing to 10 s.", "Our DFT code, HSE06 single point with band energies, 3 runs (9 atoms, 45 k-points, light settings): from 1.7 min (bands at 20 k-points) to 4.0 min (bands at 28 k-points) on 16 vCPUs (Intel Xeon), summing to 8.3 min.", "BoltzTraP2, band interpolation and Boltzmann transport (9 atoms, 9 bands, 505 irreducible k-points): 18 s on 4 vCPUs (Intel Xeon).", "BoltzTraP2, band interpolation and search for valleys (9 atoms, 9 bands, 505 irreducible k-points): 16 s on 4 vCPUs (Intel Xeon).", "Together these used 2.7 vCPU-hours."]}}